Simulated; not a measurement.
{"title": "Co-reactant's ligand exchange, on amorphous InGaZnO₄ with 6.9 OH per nm²: first SiH₂Cl₂ binds at O–H and loses Cl as HCl; and in this step H₂O replaces the grafted group's Cl with OH, releasing HCl", "sort": "co-reactant's ligand exchange", "process": "Steps of this sort occur in a co-reactant's half-cycle of atomic layer deposition. These molecules and this surface are one of many combinations that were calculated for comparison, and need not be a working process.", "equation": "O–SiH₂Cl* + H₂O → O–SiH₂(OH)* + HCl", "notation": "A star marks what is bound to the surface. The atoms before a grafted atom count the surface's hydrogens that its ligands have taken, and it may be bonded to more.", "surface": "amorphous InGaZnO₄ with 6.9 OH per nm², carrying the product of O–H* + SiH₂Cl₂ → O–SiH₂Cl* + HCl. Its Si atom is bonded to one O of the face's own", "molecules": ["SiH₂Cl₂, dichlorosilane (DCS)", "H₂O, water", "HCl, hydrogen chloride"], "series": [{"series": "on several surfaces: first SiH₂Cl₂ binds at X–H and loses Cl as HCl; and in this step H₂O replaces the grafted group's Cl with OH, releasing HCl", "what_changes": "the surface", "here": "amorphous InGaZnO₄ with 6.9 OH per nm²"}, {"series": "on amorphous InGaZnO₄ with 6.9 OH per nm²: first SiH₂L₂ binds at O–H and loses L as HL; and in this step H₂O replaces the grafted group's L with OH, releasing HL", "what_changes": "the ligand L", "here": "Cl"}, {"series": "on amorphous InGaZnO₄ with 6.9 OH per nm²: first a precursor of Si binds at O–H and loses Cl as HCl; and in this step H₂O replaces the grafted group's Cl with OH, releasing HCl", "what_changes": "the rest of the precursor", "here": "SiH₂Cl₂"}], "method": {"slab": "The slab was cut from a glass that the learned potential PET-MAD-S 1.6 quenched from the melt, and that r²SCAN+rVV10 relaxed to zero stress. Its lower part is held, and carries three split water molecules. That potential placed the water, and annealed the slab, and r²SCAN+rVV10 then chose among several forms. This is one patch of 1.2 nm² of one glass, whose sites differ from each other and from other patches'. For this record DFT relaxed all but the 49 held atoms of the slab's 108 (Ga₁₂In₁₂Zn₁₂SiH₁₅O₅₅Cl), in a periodic cell of 10.83 by 10.76 Å at 88° (1.16 nm²) that is 27.5 Å high.", "dft": "Plane-wave PAW DFT in our DFT code, with a cutoff of 540 eV (around which the plane waves fade out), the Γ point alone, Gaussian smearing of 0.01 eV and a dipole correction. Each gas is one molecule in a box, at the same cutoff. Structures were converged on r²SCAN+rVV10's own forces, to 0.03 eV/Å unless a doubt says otherwise, by our optimiser, in which a learned potential only chooses the next point. Each energy is then a single point with a search for lower electronic states, magnetic ones included. The values in HSE06-D3(BJ), rev-vdW-DF2, RPBE and ωB97M-V are such single points on r²SCAN+rVV10's structures, and not those methods' own minima or saddles. RPBE has no dispersion term, so can put a state that dispersion binds, as it does a large adsorbed molecule, far too high. The values on a finer k-mesh are single points on the same structures. VASP 6.6.1 repeated r²SCAN+rVV10's single points, with its own PAW datasets and a cutoff of 600 eV.", "search": "Paths were searched with the potential PET-MAD (PET-MAD-S 1.6, learned from r²SCAN without spin), with D3(BJ) added. From 3 choices of reacting atoms it relaxed 217 poses with the bonds half made, tried to climb from 37 of them to saddles, and drove the bonds from 52 other starts, and found 1 path. The choices were of these sorts: at the grafted Si, with the molecule's hydrogen going straight to the Cl; at the grafted Si, with the molecule's proton passed on by an OH bonded to one Ga and one In; at the grafted Si, with the molecule's proton passed on by an OH bonded to two Zn. A second learned potential made 165 further searches for saddles and relaxed 200 poses of the adsorbed gas. The path that is given began as the second potential's proposal. 3 of the lowest paths were then tried in DFT. The record gives one that runs downhill from the gas if there is one, and otherwise the lowest, preferring those without side reactions. Each saddle has a negative curvature in DFT, and was followed down on both sides. A lower path, or another reaction altogether, may exist. Any barrier between the gas and the path's start wasn't searched for in DFT.", "zero_point_terms": "They are harmonic, from the vibrations of 12 atoms at and around the reacting bonds, with all the others held. Each is for r²SCAN+rVV10's own states, and needn't suit a method whose value is between others. ", "warnings": "The optimiser's points go through the program's interface for dynamics, which can warn of a trajectory's energy whenever the search jumps to an unrelated structure. A real change of electronic state at a given structure shows against its single point, and is then listed as a doubt."}, "known_errors": ["This sort of step missed our check against measurements. Against 4 measured apparent activation energies, of silanes with silica's OH and of water with Al–CH₃, with zero-point terms added, r²SCAN+rVV10 was off by 0.27 eV on average (31% of their mean size), and too low in 2. On the same structures the error was 0.26 eV (30%) in HSE06-D3(BJ), 0.28 eV (33%) in rev-vdW-DF2, 0.48 eV (56%) in RPBE. Of 5 differences over 0.3 eV between those cases, r²SCAN+rVV10 had the right sign in 3, and was off by 0.45 eV (55%) on average. One reference was measured in supercritical CO₂, and one is our slope through two measured rates. No barrier of a metal precursor, or on a nitride, was checked. As a rough test of energies, one molecule's ligand exchanges in r²SCAN+rVV10 released this share of a whole cycle's measured heat, which includes the film's condensation: 72% for Al₂O₃.", "In 97 random steps of this kind, searched with one potential, a second search with twice the tries found a path more than 0.1 eV lower, or one with no barrier, in 16, where barriers averaged 0.9 eV. Three slower ones hadn't ended, and neither search can find a mechanism that wasn't among its routes.", "On our structures, mostly of non-metals, VASP's single points repeated 133 of r²SCAN+rVV10's barriers to 0.008 eV on average (1% of their mean size), and 159 reaction energies to 0.012 eV (1%). A finer k-mesh moved such values by under 0.01 eV on average (under 1%), and by 0.17 eV at most.", "Energies are electronic ones, extrapolated to no smearing, with no zero-point, thermal or entropy terms and no spin–orbit coupling. They hold for this slab and coverage, and the slab's size wasn't varied for this case."], "doubts": ["Some of these results are doubtful; see the notes after them."], "reacting_bonds": {"site_and_mechanism": "at the grafted Si, with the molecule's proton passed on by an OH bonded to one Ga and one In", "bonds_to_form": ["Si105–O109", "H110–O76", "H104–Cl108"], "bonds_to_break": ["O109–H110", "O76–H104", "Si105–Cl108"]}, "outcome": "5 saddles were found on the path.", "values": [{"quantity": "barrier, for a part of the step", "definition": "The energy of saddle 1 less that of the adsorbed complex. It's the path's largest rise from a minimum to a later saddle. The path itself starts 0.14 eV above the latter, and no barrier between those two was calculated. In RPBE, another of the path's saddles or minima gives a larger value, which is the one given.", "eV": {"r²SCAN+rVV10": 1.12, "HSE06-D3(BJ)": 1.2, "rev-vdW-DF2": 1.06, "RPBE": 1.28, "ωB97M-V": 1.21, "r²SCAN+rVV10 on a finer k-mesh": 1.12, "r²SCAN+rVV10 in VASP": 1.13}, "agreement": "The slab's 4 methods with dispersion span 0.15 eV, or 13% of r²SCAN+rVV10's value.", "zero_point_term_to_add_eV": {"r²SCAN+rVV10": 0.02}}, {"quantity": "saddle's energy from the gas, for a part of the step", "definition": "The energy of saddle 1 less that of the reactants apart. It's negative where the saddle lies below the gas's level. In RPBE, another of the path's saddles or minima gives a larger value, which is the one given.", "eV": {"r²SCAN+rVV10": 0.35, "HSE06-D3(BJ)": 0.47, "rev-vdW-DF2": 0.38, "RPBE": 1.04, "ωB97M-V": 0.5, "r²SCAN+rVV10 on a finer k-mesh": 0.36, "r²SCAN+rVV10 in VASP": 0.35}, "agreement": "The slab's 4 methods with dispersion agree on the sign, and span 0.15 eV, or 43% of r²SCAN+rVV10's value. RPBE, without dispersion, has the same sign as r²SCAN+rVV10.", "zero_point_term_to_add_eV": {"r²SCAN+rVV10": 0.13}}, {"quantity": "reverse barrier, for a part of the step, out of an earlier well", "definition": "The energy of saddle 1 less that of intermediate 4. It's the largest such rise on the way back from the path's end. Intermediate 4 comes before the step's own change is complete, and from the path's end back to it the largest rise is only 0.30 eV in r²SCAN+rVV10.", "eV": {"r²SCAN+rVV10": 1.13, "HSE06-D3(BJ)": 1.1, "rev-vdW-DF2": 0.92, "RPBE": 0.55, "ωB97M-V": 1.21, "r²SCAN+rVV10 on a finer k-mesh": 1.13, "r²SCAN+rVV10 in VASP": 1.14}, "agreement": "The slab's 4 methods with dispersion span 0.29 eV, or 26% of r²SCAN+rVV10's value.", "zero_point_term_to_add_eV": {"r²SCAN+rVV10": -0.01}}, {"quantity": "adsorption energy", "definition": "The energy of the adsorbed complex less that of the reactants apart. It's negative where the gas binds, before it reacts. Only places near the reacting sites were searched.", "eV": {"r²SCAN+rVV10": -0.76, "HSE06-D3(BJ)": -0.73, "rev-vdW-DF2": -0.68, "RPBE": -0.24, "ωB97M-V": -0.71, "r²SCAN+rVV10 on a finer k-mesh": -0.76, "r²SCAN+rVV10 in VASP": -0.78}, "agreement": "The slab's 4 methods with dispersion agree on the sign, and span 0.08 eV, or 11% of r²SCAN+rVV10's value. RPBE, without dispersion, has the same sign as r²SCAN+rVV10.", "zero_point_term_to_add_eV": {"r²SCAN+rVV10": 0.12}}, {"quantity": "reaction energy", "definition": "The energy of the products apart less that of the reactants apart. It's negative where the step releases energy. The surface after was relaxed from this path's end, and may not be in its lowest form.", "eV": {"r²SCAN+rVV10": 0.0, "HSE06-D3(BJ)": 0.04, "rev-vdW-DF2": -0.01, "RPBE": -0.07, "ωB97M-V": 0.0, "r²SCAN+rVV10 on a finer k-mesh": 0.0, "r²SCAN+rVV10 in VASP": -0.01}, "agreement": "The slab's 4 methods with dispersion lie on both sides of zero, and span 0.05 eV.", "zero_point_term_to_add_eV": {"r²SCAN+rVV10": -0.04}}, {"quantity": "reaction energy to the lowest product found", "definition": "The same equation's energy, to the lowest product of a separate search over sites and conformers, which a learned potential proposed and DFT relaxed. No path to that product was calculated. This case's series take this value. Its route or site, before it relaxed: at the grafted Si, with the molecule's proton passed on by an OH bonded to two Zn. In it O61 is bonded to H110, Zn75 and Zn60; Si105 is bonded to H107, H106, O66 and O109; O109 is bonded to H111 and Si105; H110 is bonded to O61. It's the lower of the two in r²SCAN+rVV10, but in RPBE the product of the plain reaction energy lies lower.", "eV": {"r²SCAN+rVV10": -0.16, "HSE06-D3(BJ)": -0.09, "rev-vdW-DF2": -0.11, "RPBE": 0.08, "ωB97M-V": -0.11, "r²SCAN+rVV10 on a finer k-mesh": -0.15, "r²SCAN+rVV10 in VASP": -0.18}, "agreement": "The slab's 4 methods with dispersion agree on the sign, and span 0.07 eV, or 44% of r²SCAN+rVV10's value. RPBE, without dispersion, has the opposite sign to r²SCAN+rVV10."}, {"quantity": "reaction energy before anything leaves", "definition": "The energy of the path's end less that of the reactants apart.", "eV": {"r²SCAN+rVV10": -0.37, "HSE06-D3(BJ)": -0.16, "rev-vdW-DF2": -0.16, "RPBE": 0.76, "ωB97M-V": -0.2, "r²SCAN+rVV10 on a finer k-mesh": -0.35, "r²SCAN+rVV10 in VASP": -0.39}, "agreement": "The slab's 4 methods with dispersion agree on the sign, and span 0.21 eV, or 57% of r²SCAN+rVV10's value. RPBE, without dispersion, has the opposite sign to r²SCAN+rVV10.", "zero_point_term_to_add_eV": {"r²SCAN+rVV10": 0.0}}, {"quantity": "desorption energy of what leaves", "definition": "The energy of the products apart less that of the path's end. It includes the surface's relaxation afterwards, and no barrier to it was searched for.", "eV": {"r²SCAN+rVV10": 0.37, "HSE06-D3(BJ)": 0.2, "rev-vdW-DF2": 0.15, "RPBE": -0.83, "ωB97M-V": 0.21, "r²SCAN+rVV10 on a finer k-mesh": 0.36, "r²SCAN+rVV10 in VASP": 0.38}, "agreement": "The slab's 4 methods with dispersion agree on the sign, and span 0.22 eV, or 59% of r²SCAN+rVV10's value. RPBE, without dispersion, has the opposite sign to r²SCAN+rVV10.", "zero_point_term_to_add_eV": {"r²SCAN+rVV10": -0.04}}], "notes": ["Where two minima follow each other on the path, the saddle between them wasn't located. They can differ in conformation or in bonding.", "No rate is given, since the barrier or the vibrations that were calculated don't support one."], "states": {"about": "All of these are r²SCAN+rVV10's, unless a key names another method. An atom's number is its place in the cell, and a bonded neighbour is any atom within about 1.3 times the sum of the covalent radii, which at a saddle can be a mere contact. Energies count from the surface before the step, with any arriving gas far away. An imaginary wavenumber is from DFT's curvature along a direction that the optimiser's model gave, so its size is a lower limit. Stiff vibrations are the harmonic ones above 1300 cm⁻¹, of the atoms around the reacting bonds alone. A slab's gap and edges are those of the whole thin slab at its k-points, surface states and underside included, so they aren't the material's own. Where a molecule has no bound empty level, its LUMO is a state of its box. The dipole is the whole cell's, and is positive where its positive end is on top.", "in_order": [{"state": "the surface before the step", "is": "a minimum", "lengths_Å": {"H104–Cl108": 2.46, "O76–H104": 0.97, "Si105–Cl108": 2.09}, "stiff_vibrations_per_cm": [2228, 2256, 3732], "bonded_neighbours_Å": {"O76": "H104 0.97, Ga65 1.88, In63 2.20", "H104": "O76 0.97", "Si105": "H107 1.48, H106 1.48, O66 1.60, Cl108 2.09", "Cl108": "Si105 2.09"}, "bader_charges_e": {"O76": -1.25, "H104": 0.6, "Si105": 3.0, "Cl108": -0.79}, "gap_eV": {"r²SCAN+rVV10": 1.86, "HSE06-D3(BJ)": 3.0}, "band_edges_from_the_vacuum_eV": {"r²SCAN+rVV10": {"highest_filled": -5.78, "lowest_empty": -3.92}, "HSE06-D3(BJ)": {"highest_filled": -6.59, "lowest_empty": -3.59}}, "dipole_e_Å": -0.31}, {"state": "the arriving gas", "is": "a molecule of H₂O", "lengths_Å": {"O109–H110": 0.96}, "stiff_vibrations_per_cm": [1642, 3811, 3913], "bonded_neighbours_Å": {"O109": "H110 0.96, H111 0.96", "H110": "O109 0.96"}, "bader_charges_e": {"O109": -1.13, "H110": 0.57}, "homo_lumo_gap_eV": {"r²SCAN+rVV10": 7.22, "HSE06-D3(BJ)": 7.97}}, {"state": "the adsorbed complex", "is": "a minimum off the path, the lowest that was found with the gas whole, which may lie at another site", "energy_eV": -0.76, "lengths_Å": {"O109–H110": 0.97, "O109–H104": 1.67, "H111–O97": 1.74}, "stiff_vibrations_per_cm": [1667, 2210, 2261, 3062, 3381, 3684], "bonded_neighbours_Å": {"O97": "H98 0.96, Ga83 1.83", "H104": "O76 1.00", "O109": "H110 0.97, H111 0.98", "H110": "O109 0.97", "H111": "O109 0.98"}, "bader_charges_e": {"O97": -1.25, "H104": 0.65, "O109": -1.23, "H110": 0.59, "H111": 0.64, "sum over the atoms from the gas": -0.01}, "gap_eV": {"r²SCAN+rVV10": 1.84, "HSE06-D3(BJ)": 2.98}, "dipole_e_Å": -0.38}, {"state": "the path's start", "is": "a minimum", "energy_eV": -0.63, "lengths_Å": {"Si105–O109": 4.56, "H110–O76": 2.15, "H104–Cl108": 2.43, "O109–H110": 0.97, "O76–H104": 0.97, "Si105–Cl108": 2.1}}, {"state": "saddle 1", "is": "a saddle", "energy_eV": 0.35, "lengths_Å": {"Si105–O109": 1.95, "H110–O76": 1.77, "H104–Cl108": 2.06, "O109–H110": 0.99, "O76–H104": 0.99, "Si105–Cl108": 2.35}, "angles_deg": {"H110–O109–Si105": 122, "Cl108–Si105–O109": 81, "O109–H110–O76": 157, "H104–O76–H110": 76, "O76–H104–Cl108": 155, "Si105–Cl108–H104": 98}, "imaginary_wavenumber_per_cm": 136, "stiff_vibrations_per_cm": [1608, 2194, 2280, 3258, 3352, 3688], "bonded_neighbours_Å": {"O76": "H104 0.99, Ga65 1.90, In63 2.27", "H104": "O76 0.99", "Si105": "H106 1.47, H107 1.48, O66 1.65, O109 1.95, Cl108 2.35", "Cl108": "Si105 2.35", "O109": "H111 0.97, H110 0.99, Si105 1.95", "H110": "O109 0.99"}, "bader_charges_e": {"O76": -1.28, "H104": 0.59, "Si105": 3.0, "Cl108": -0.75, "O109": -1.31, "H110": 0.65}, "gap_eV": {"r²SCAN+rVV10": 1.83, "HSE06-D3(BJ)": 2.98}, "dipole_e_Å": -0.6}, {"state": "intermediate 1", "is": "a minimum", "energy_eV": -0.29, "lengths_Å": {"Si105–O109": 2.55, "H110–O76": 2.02, "H104–Cl108": 2.04, "O109–H110": 0.97, "O76–H104": 0.99, "Si105–Cl108": 3.34}, "other_bonds_since_the_reactants": "Ga84–Cl108 and O97–Si105 formed"}, {"state": "saddle 2", "is": "a saddle", "energy_eV": -0.25, "lengths_Å": {"Si105–O109": 2.21, "H110–O76": 2.28, "H104–Cl108": 2.03, "O109–H110": 0.97, "O76–H104": 0.99, "Si105–Cl108": 3.32}, "angles_deg": {"H110–O109–Si105": 113, "Cl108–Si105–O109": 69, "O109–H110–O76": 139, "H104–O76–H110": 60, "O76–H104–Cl108": 167, "Si105–Cl108–H104": 86}, "imaginary_wavenumber_per_cm": 177, "stiff_vibrations_per_cm": [1593, 2228, 2310, 3196, 3713, 3824], "bonded_neighbours_Å": {"O76": "H104 0.99, Ga65 1.88, In63 2.23", "H104": "O76 0.99", "Si105": "H106 1.46, H107 1.48, O66 1.61, O97 1.84, O109 2.21", "Cl108": "Ga84 2.76", "O109": "H111 0.96, H110 0.97, Si105 2.21", "H110": "O109 0.97"}, "bader_charges_e": {"O76": -1.27, "H104": 0.59, "Si105": 3.06, "Cl108": -0.74, "O109": -1.2, "H110": 0.61}, "gap_eV": {"r²SCAN+rVV10": 1.9, "HSE06-D3(BJ)": 3.04}, "dipole_e_Å": -0.58, "other_bonds_since_the_reactants": "Ga84–Cl108 and O97–Si105 formed"}, {"state": "intermediate 2", "is": "a minimum", "energy_eV": -0.29, "lengths_Å": {"Si105–O109": 2.1, "H110–O76": 2.79, "H104–Cl108": 2.12, "O109–H110": 0.98, "O76–H104": 0.99, "Si105–Cl108": 3.33}, "other_bonds_since_the_reactants": "O97–Si105 formed"}, {"state": "intermediate 3", "is": "a minimum", "energy_eV": -0.3, "lengths_Å": {"Si105–O109": 1.89, "H110–O76": 3.4, "H104–Cl108": 1.97, "O109–H110": 1.05, "O76–H104": 1.0, "Si105–Cl108": 4.21}, "other_bonds_since_the_reactants": "O97–Si105 formed"}, {"state": "saddle 3", "is": "a saddle", "energy_eV": -0.16, "lengths_Å": {"Si105–O109": 2.1, "H110–O76": 2.5, "H104–Cl108": 1.88, "O109–H110": 0.98, "O76–H104": 1.02, "Si105–Cl108": 5.12}, "angles_deg": {"H110–O109–Si105": 120, "Cl108–Si105–O109": 26, "O109–H110–O76": 139, "H104–O76–H110": 61, "O76–H104–Cl108": 168, "Si105–Cl108–H104": 66}, "imaginary_wavenumber_per_cm": 165, "stiff_vibrations_per_cm": [1633, 2234, 2255, 2678, 3527, 3795], "bonded_neighbours_Å": {"O76": "H104 1.02, Ga65 1.85, In63 2.14", "H104": "O76 1.02", "Si105": "H106 1.47, H107 1.48, O66 1.61, O97 1.88, O109 2.10", "Cl108": "none", "O109": "H111 0.97, H110 0.98, Si105 2.10", "H110": "O109 0.98"}, "bader_charges_e": {"O76": -1.29, "H104": 0.61, "Si105": 3.08, "Cl108": -0.8, "O109": -1.24, "H110": 0.63}, "gap_eV": {"r²SCAN+rVV10": 1.79, "HSE06-D3(BJ)": 2.68}, "dipole_e_Å": -0.41, "other_bonds_since_the_reactants": "O97–Si105 formed"}, {"state": "intermediate 4", "is": "a minimum", "energy_eV": -0.78, "lengths_Å": {"Si105–O109": 2.27, "H110–O76": 1.88, "H104–Cl108": 2.3, "O109–H110": 0.98, "O76–H104": 0.98, "Si105–Cl108": 4.16}, "stiff_vibrations_per_cm": [1659, 2211, 2261, 3478, 3512, 3791], "bonded_neighbours_Å": {"O76": "H104 0.98, Ga65 1.91, In63 2.26", "H104": "O76 0.98", "Si105": "H106 1.47, H107 1.48, O66 1.62, O97 1.78, O109 2.27", "Cl108": "Ga83 2.55", "O109": "H111 0.96, H110 0.98, Si105 2.27", "H110": "O109 0.98"}, "bader_charges_e": {"O76": -1.26, "H104": 0.6, "Si105": 3.07, "Cl108": -0.73, "O109": -1.22, "H110": 0.63}, "gap_eV": {"r²SCAN+rVV10": 1.91, "HSE06-D3(BJ)": 3.06}, "dipole_e_Å": -0.24, "other_bonds_since_the_reactants": "Ga83–Cl108 and O97–Si105 formed"}, {"state": "intermediate 5", "is": "a minimum", "energy_eV": -0.74, "lengths_Å": {"Si105–O109": 2.22, "H110–O76": 1.83, "H104–Cl108": 2.35, "O109–H110": 0.98, "O76–H104": 0.98, "Si105–Cl108": 4.02}, "other_bonds_since_the_reactants": "Ga83–Cl108 and O97–Si105 formed"}, {"state": "saddle 4", "is": "a saddle", "energy_eV": -0.41, "lengths_Å": {"Si105–O109": 1.8, "H110–O76": 1.15, "H104–Cl108": 2.39, "O109–H110": 1.28, "O76–H104": 0.98, "Si105–Cl108": 4.33}, "angles_deg": {"H110–O109–Si105": 136, "Cl108–Si105–O109": 138, "O109–H110–O76": 175, "H104–O76–H110": 112, "O76–H104–Cl108": 152, "Si105–Cl108–H104": 161}, "imaginary_wavenumber_per_cm": 229, "stiff_vibrations_per_cm": [1498, 1568, 2200, 2228, 3470, 3811], "bonded_neighbours_Å": {"O76": "H104 0.98, H110 1.15, Ga65 1.93", "H104": "O76 0.98", "Si105": "H107 1.48, H106 1.48, O66 1.61, O109 1.80, O97 2.20", "Cl108": "Ga83 2.53", "O109": "H111 0.96, Si105 1.80", "H110": "O76 1.15"}, "bader_charges_e": {"O76": -1.26, "H104": 0.62, "Si105": 3.08, "Cl108": -0.74, "O109": -1.36, "H110": 0.66}, "gap_eV": {"r²SCAN+rVV10": 2.02, "HSE06-D3(BJ)": 3.19}, "dipole_e_Å": -0.11, "other_bonds_since_the_reactants": "Ga58–O67, Ga83–Cl108 and O97–Si105 formed, and In63–O76 parted"}, {"state": "intermediate 6", "is": "a minimum", "energy_eV": -0.53, "lengths_Å": {"Si105–O109": 1.7, "H110–O76": 1.01, "H104–Cl108": 2.13, "O109–H110": 1.59, "O76–H104": 1.0, "Si105–Cl108": 4.47}, "other_bonds_since_the_reactants": "Ga58–O67 and Ga83–Cl108 formed, and In63–O76 parted"}, {"state": "saddle 5", "is": "a saddle", "energy_eV": -0.48, "lengths_Å": {"Si105–O109": 1.68, "H110–O76": 0.98, "H104–Cl108": 1.98, "O109–H110": 1.89, "O76–H104": 1.02, "Si105–Cl108": 4.49}, "angles_deg": {"H110–O109–Si105": 135, "Cl108–Si105–O109": 121, "O109–H110–O76": 124, "H104–O76–H110": 112, "O76–H104–Cl108": 170, "Si105–Cl108–H104": 162}, "imaginary_wavenumber_per_cm": 44, "stiff_vibrations_per_cm": [1494, 2219, 2225, 2818, 3532, 3641], "bonded_neighbours_Å": {"O76": "H110 0.98, H104 1.02, Ga65 2.02", "H104": "O76 1.02", "Si105": "H106 1.48, H107 1.48, O66 1.60, O109 1.68", "Cl108": "Ga83 2.59", "O109": "H111 0.97, Si105 1.68", "H110": "O76 0.98"}, "bader_charges_e": {"O76": -1.25, "H104": 0.64, "Si105": 3.09, "Cl108": -0.73, "O109": -1.45, "H110": 0.65}, "gap_eV": {"r²SCAN+rVV10": 1.99, "HSE06-D3(BJ)": 3.16}, "dipole_e_Å": -0.26, "other_bonds_since_the_reactants": "Ga58–O67 and Ga83–Cl108 formed, and In63–O76 and O67–Zn73 parted"}, {"state": "intermediate 7", "is": "a minimum", "energy_eV": -0.71, "lengths_Å": {"Si105–O109": 1.68, "H110–O76": 0.97, "H104–Cl108": 2.15, "O109–H110": 2.56, "O76–H104": 1.0, "Si105–Cl108": 4.95}, "other_bonds_since_the_reactants": "Ga58–O67, Ga65–O109, Ga81–O97 and Ga83–Cl108 formed, and In63–O76 and O67–Zn73 parted"}, {"state": "the path's end", "is": "a minimum", "energy_eV": -0.37, "lengths_Å": {"Si105–O109": 1.69, "H110–O76": 0.99, "H104–Cl108": 1.39, "O109–H110": 1.71, "O76–H104": 1.48, "Si105–Cl108": 4.7}, "stiff_vibrations_per_cm": [1574, 2207, 2224, 3274, 3791], "bonded_neighbours_Å": {"O76": "H110 0.99, Ga65 1.92, In63 2.31", "H104": "Cl108 1.39", "Si105": "H106 1.48, H107 1.48, O66 1.60, O109 1.69", "Cl108": "H104 1.39", "O109": "H111 0.96, Si105 1.69", "H110": "O76 0.99"}, "bader_charges_e": {"O76": -1.27, "H104": 0.47, "Si105": 3.09, "Cl108": -0.54, "O109": -1.42, "H110": 0.65}, "gap_eV": {"r²SCAN+rVV10": 2.01, "HSE06-D3(BJ)": 3.17}, "dipole_e_Å": -0.28, "other_bonds_since_the_reactants": "Ga58–O67 formed"}, {"state": "the surface after the step", "is": "a minimum", "lengths_Å": {"Si105–O109": 1.67, "H110–O76": 0.98, "O109–H110": 1.74}, "stiff_vibrations_per_cm": [2214, 2237, 3414, 3854], "bonded_neighbours_Å": {"O76": "H110 0.98, Ga65 1.86, In63 2.17", "Si105": "H106 1.48, H107 1.48, O66 1.61, O109 1.67", "O109": "H111 0.96, Si105 1.67", "H110": "O76 0.98"}, "bader_charges_e": {"O76": -1.3, "Si105": 3.09, "O109": -1.42, "H110": 0.65}, "gap_eV": {"r²SCAN+rVV10": 1.89, "HSE06-D3(BJ)": 3.03}, "band_edges_from_the_vacuum_eV": {"r²SCAN+rVV10": {"highest_filled": -5.55, "lowest_empty": -3.66}, "HSE06-D3(BJ)": {"highest_filled": -6.37, "lowest_empty": -3.34}}, "dipole_e_Å": -0.14}, {"state": "the leaving gas", "is": "a molecule of HCl", "lengths_Å": {"H104–Cl108": 1.28}, "stiff_vibrations_per_cm": [2970], "bonded_neighbours_Å": {"H104": "Cl108 1.28", "Cl108": "H104 1.28"}, "bader_charges_e": {"H104": 0.29, "Cl108": -0.29}, "homo_lumo_gap_eV": {"r²SCAN+rVV10": 7.77, "HSE06-D3(BJ)": 8.29}}]}, "structures": {"about": "Positions in Å of the reacting groups and the atoms that hold them, with the vacuum along +z. The slab is periodic in its plane, so two bonded atoms may be printed a cell apart. The minima and saddles are r²SCAN+rVV10's.", "the path's start": "In63 1.47 2.56 16.09; Ga65 4.72 3.25 14.75; O66 7.46 5.79 17.95; O76 3.61 3.15 16.28; Ga83 6.59 -1.53 15.64; Ga84 0.23 5.38 15.74; O97 5.32 -1.33 16.90; H104 3.62 4.01 16.73; Si105 5.90 5.90 18.27; H106 5.39 4.65 18.86; H107 5.52 7.09 19.07; Cl108 4.85 6.09 16.46; O109 5.74 1.41 17.49; H110 4.90 1.89 17.45; H111 6.22 1.75 16.72", "saddle 1": "In63 1.47 2.55 16.08; Ga65 4.73 3.24 14.71; O66 7.37 5.47 17.65; O76 3.61 3.28 16.24; Ga83 6.59 -1.49 15.64; Ga84 0.21 5.36 15.71; O97 5.27 -1.09 16.81; H104 3.44 4.23 16.49; Si105 5.84 5.89 18.12; H106 5.74 5.97 19.58; H107 5.75 7.20 17.44; Cl108 3.53 5.88 17.72; O109 5.56 3.97 18.00; H110 4.76 3.59 17.56; H111 6.35 3.63 17.54", "saddle 2": "In63 1.52 2.58 16.13; Ga65 4.70 3.26 14.75; O66 7.35 6.58 17.80; O76 3.60 3.37 16.27; Ga83 6.77 -1.61 15.49; Ga84 0.27 5.36 15.78; O97 5.65 -2.03 16.99; H104 3.37 4.33 16.38; Si105 5.81 6.96 17.51; H106 4.93 7.27 18.64; H107 5.33 6.46 16.21; Cl108 2.64 6.13 16.96; O109 5.40 4.91 18.24; H110 4.53 4.58 17.97; H111 6.04 4.28 17.90", "saddle 3": "In63 1.68 2.58 16.12; Ga65 4.73 3.24 14.77; O66 7.20 6.33 17.64; O76 3.72 3.20 16.32; Ga83 6.76 -1.62 15.51; Ga84 0.24 5.32 15.76; O97 5.86 -2.01 17.16; H104 4.26 2.65 17.00; Si105 5.76 7.01 17.78; H106 5.35 7.55 19.09; H107 4.76 6.78 16.72; Cl108 5.54 1.91 18.16; O109 5.03 5.22 18.58; H110 5.07 4.39 18.05; H111 5.49 4.97 19.39", "saddle 4": "In63 1.12 2.56 16.10; Ga65 4.77 3.27 14.67; O66 6.88 5.70 17.04; O76 3.87 3.13 16.37; Ga83 6.56 -1.54 15.58; Ga84 0.14 5.40 15.68; O97 6.40 -2.38 17.27; H104 4.18 2.27 16.74; Si105 5.54 6.51 17.40; H106 5.28 7.07 18.75; H107 4.77 7.09 16.28; Cl108 4.75 -0.03 16.50; O109 4.48 5.08 17.68; H110 4.19 4.02 17.02; H111 3.69 5.32 18.16", "saddle 5": "In63 1.06 2.47 16.10; Ga65 4.78 3.27 14.71; O66 6.94 5.74 16.98; O76 3.71 2.67 16.31; Ga83 6.69 -1.51 15.56; Ga84 0.20 5.35 15.72; O97 7.09 -1.96 17.31; H104 4.04 1.73 16.51; Si105 5.45 6.22 17.33; H106 5.24 6.20 18.80; H107 5.04 7.52 16.76; Cl108 4.74 -0.13 16.56; O109 4.36 5.11 16.68; H110 3.95 3.30 17.01; H111 3.59 5.52 16.26", "the path's end": "In63 1.40 2.60 16.09; Ga65 4.73 3.24 14.71; O66 6.88 5.80 17.08; O76 3.67 2.98 16.29; Ga83 6.80 -1.55 15.51; Ga84 0.16 5.38 15.70; O97 6.74 -1.86 17.31; H104 4.13 1.64 16.70; Si105 5.49 6.46 17.54; H106 5.53 7.05 18.90; H107 4.91 7.39 16.55; Cl108 4.52 0.32 16.94; O109 4.38 5.19 17.63; H110 3.93 3.69 16.92; H111 3.49 5.49 17.85"}, "notes_on_the_results": {"doubts": ["O76–H104 parted between intermediate 7 and the path's end, where no saddle was located, so the saddles given are those of other parts of the step.", "By intermediate 7, O67–Zn73 parted too. The equation doesn't show that, and the energies include it."]}, "run_times": ["search for the lowest product with the learned potential PET-MAD and D3(BJ), 2 runs (110 to 111 atoms): 398 to 513 s each on 16 vCPUs (AMD EPYC).", "first guesses at the step's saddles with the learned potential PET-MAD and D3(BJ), 2 runs (110 to 111 atoms): 270 to 313 s each on 16 vCPUs (Intel Xeon).", "relaxations with a learned potential, and not DFT, 3 runs (108 to 111 atoms): 29 to 48 s each on one shared H100.", "checks of the proposed structures with the learned potential PET-MAD and D3(BJ), 3 runs (110 to 111 atoms): 29 to 1,256 s each on 8 vCPUs (AMD EPYC, Intel Xeon).", "r²SCAN+rVV10 relaxation in our DFT code, with the learned potential PET-MAD choosing the steps, 16 runs (105 to 111 atoms): 41 to 150 s each on 16 vCPUs (AMD EPYC, Intel Xeon).", "r²SCAN+rVV10 single point in our DFT code, with a search for lower electronic states, 32 runs (105 to 111 atoms): 47 to 296 s each on 16 vCPUs (AMD EPYC, Intel Xeon).", "r²SCAN+rVV10 relaxation of a molecule in our DFT code, with the learned potential PET-MAD choosing the steps, 3 runs (2 to 5 atoms): 12 to 17 s each on 8 vCPUs (AMD EPYC).", "r²SCAN+rVV10 single point of a molecule in our DFT code, with a search for lower electronic states, 5 runs (2 to 5 atoms): 15 to 31 s each on 8 vCPUs (AMD EPYC, Intel Xeon).", "search for the step's paths with the learned potential PET-MAD and D3(BJ) (111 atoms): 18,698 s on 16 vCPUs (AMD EPYC).", "searches for saddles and their ends with a learned potential, and not DFT, 3 runs (111 atoms): 58 to 610 s each on one shared H100.", "r²SCAN+rVV10 search for saddles and their ends in our DFT code, with the learned potential PET-MAD choosing the steps (111 atoms): 3,707 s on 16 vCPUs (Intel Xeon).", "rev-vdW-DF2 single point in our DFT code, with a search for lower electronic states, 2 runs (108 to 109 atoms): 63 to 130 s each on 16 vCPUs (AMD EPYC, Intel Xeon).", "RPBE single point in our DFT code, with a search for lower electronic states, 2 runs (108 to 109 atoms): 35 to 45 s each on 16 vCPUs (AMD EPYC).", "HSE06-D3(BJ) single point in our DFT code, with a search for lower electronic states, 2 runs (108 to 109 atoms): 16 to 18 s each on one H100.", "ωB97M-V single point in our DFT code, with a search for lower electronic states, 2 runs (108 to 109 atoms): 32 to 33 s each on one H100.", "rev-vdW-DF2 single point of a molecule in our DFT code, with a search for lower electronic states, 2 runs (2 to 3 atoms): 11 to 22 s each on 8 vCPUs (AMD EPYC, Intel Xeon).", "RPBE single point of a molecule in our DFT code, with a search for lower electronic states, 2 runs (2 to 3 atoms): 6 to 12 s each on 8 vCPUs (AMD EPYC, Intel Xeon).", "HSE06-D3(BJ) single point of a molecule in our DFT code, with a search for lower electronic states, 2 runs (2 to 3 atoms): 12 to 17 s each on 8 vCPUs (AMD EPYC, Intel Xeon).", "ωB97M-V single point of a molecule in our DFT code, with a search for lower electronic states, 2 runs (2 to 3 atoms): 34 to 66 s each on 8 vCPUs (AMD EPYC, Intel Xeon).", "rev-vdW-DF2 single points on 9 structures in our DFT code, with a search for lower electronic states (111 atoms): 476 s on 16 vCPUs (Intel Xeon).", "RPBE single points on 9 structures in our DFT code, with a search for lower electronic states (111 atoms): 336 s on 16 vCPUs (Intel Xeon).", "HSE06-D3(BJ) single points on 9 structures in our DFT code, with a search for lower electronic states (111 atoms): 228 s on one H100.", "ωB97M-V single points on 9 structures in our DFT code, with a search for lower electronic states (111 atoms): 218 s on one H100.", "r²SCAN+rVV10 single points on 9 structures in our DFT code, with a search for lower electronic states (111 atoms): 2,160 s on 16 vCPUs (AMD EPYC 9755).", "r²SCAN+rVV10 force constants by finite differences in our DFT code, 10 runs (108 to 111 atoms): 481 to 1,172 s each on 16 vCPUs (AMD EPYC, AMD EPYC 9755, Intel Xeon, Intel Xeon 6975P-C).", "r²SCAN+rVV10 force constants by finite differences in our DFT code, 2 runs (2 to 3 atoms): 35 to 48 s each on 8 vCPUs (AMD EPYC, Intel Xeon)."]}